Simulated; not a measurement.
{"formula": "LaCrGe3", "space_group": "P6_3/mmc", "property": "vacancy", "of": {"defect": "Cr vacancy", "charge": 0}, "method": {"name": "r²SCAN supercell, relaxed in a fixed cell", "program": "dft", "known_error": "In 25 pure metals the vacancy's energy was 0.3 eV from the measured one on average and up to 1.1 eV off; no alloy or metallic compound was checked, and of magnetic compounds only two oxides, whose O vacancies were 0.3 and 0.9 eV too high."}, "notes": ["It is in an antiferromagnetic supercell of 60 atoms that repeats every 10.7 Å.", "In the compound the chemical potential of Cr is at most its element's, and wherever it is lower, the vacancy costs less by as much.", "The remaining notes are on the crystal's structure and ground state.", "r²SCAN puts the magnetic metals Cr, Fe and Co too low in energy beside many of their compounds, so one that has been made can seem unstable, most of all where that element is among its competing phases.", "r²SCAN can give a metal moments that are too large, or that the real one lacks, and can choose the wrong order."], "caution": "The crystal's structure or ground state is in some doubt; see the notes after the results.", "structure": {"cell": {"a": 6.2, "c": 5.946}, "sites": [["La", "2c", "1/3", "2/3", 0.25], ["Cr", "2a", 0, 0, 0], ["Ge", "6h", 0.8045, 0.609, 0.25]], "relaxed_in": "r²SCAN", "starting_structure": "a measured one from the Crystallography Open Database"}, "values": {"formation_energy_with_its_atom_put_in_its_element_eV": 0.65, "the_same_with_no_atom_moved_eV": 1.0, "element_as": "antiferromagnetic bcc Cr (space group Im-3m)", "change_of_net_moment_muB": 2.8}, "ground_state": {"method": "r²SCAN", "program": "dft", "energy_above_hull_meV_per_atom": 4, "magnetic_order": "antiferromagnetic"}, "notes_on_the_results": {"notes": ["Relaxing moves the nearest atoms: 6 Ge by 0.18 Å inwards; 2 Cr by 0.08 Å inwards on average.", "A learned potential (PET-OMat) gave DFT its first guess, and found no other low minimum by pushing the atoms around this vacancy.", "The remaining notes are on the crystal's structure and ground state.", "In its magnetic order, a distortion shifts atoms by up to 0.01 Å, which is averaged out in the structure that is given."]}, "run_times": {"this_property": ["The learned potential PET-OMat, relaxations of a supercell with a vacancy (59 atoms, 1 defect position): 26 s on 16 vCPUs (AMD EPYC).", "r²SCAN relaxation in a fixed cell, 2 runs (3×3×3 k-mesh, spin-polarised, 5 steps): 2.5 min (59 atoms) and 2.5 min (60 atoms) on 16 vCPUs (AMD EPYC).", "r²SCAN single point, 3 runs (spin-polarised): from 59 s (20 atoms, 540 k-points) to 7.3 min (59 atoms, 180 k-points) on 16 vCPUs (AMD EPYC), summing to 9.4 min.", "r²SCAN single point (20 atoms, 81 k-points, spin-polarised): 30 s on 4 vCPUs (AMD EPYC).", "Together these used 4.0 vCPU-hours.", "Its runs, timed or not, include those on the perfect crystal, but not any shared ones behind its element's energy."]}}